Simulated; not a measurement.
{"fragment": "CH3C(C)CHCCH2", "formula": "C6H6", "face": "Ru(0001)", "about": "Part of a network of reactions for the thermal atomic layer deposition of Ru on itself. The slab was cut from the crystal at rev-vdW-DF2's lattice (a = 2.711, c = 4.276 Å), and is 6.4 Å thick, with its lowest 50% of atoms held. In rev-vdW-DF2's tests of this slab with Cl, CO and an adatom, a finer k-mesh than the energies' moved an energy of adsorption by up to 0.01 eV (0.5%), a wider cell (where the site was the same) by 0.01 eV (0.6%), and more held layers by 0.07 eV (3.3%), where the percentages are of those energies' mean size.", "method": "Plane-wave PAW DFT. rev-vdW-DF2 made the structures and vibrations, from starts that learned potentials proposed, and r²SCAN+rVV10, optB88-vdW and RPBE are single points on those structures. optB88-vdW is close kin to rev-vdW-DF2, so their agreement shows little, and RPBE has no dispersion, so it binds large fragments too weakly. A star marks what is adsorbed. Each fragment is alone in its cell on a clean face, where a film that grows is crowded and rough. Energies are electronic, with no zero-point energy unless they say so. The slab is Ru64, with its lowest 32 atoms held, in a cell of 1.02 nm² by 25 Å, with a dipole correction. Its k-mesh is 2×2 shifted for structures and 3×3 shifted for energies, which are extrapolated from a Gaussian smearing of 0.2 eV. Each energy had a search for lower electronic states. rev-vdW-DF2's also tested for a magnet, and the other methods have spin only where it found one. Free molecules and solids were relaxed in rev-vdW-DF2 too, in cells and meshes of their own, and each method has one cutoff for them and the slab. Atoms count as bonded within 1.22 times the sum of their covalent radii plus 0.1 Å, and hollows of different stacking aren't told apart. Wavenumbers are with the slab held still, so by the reduced mass the stretch of a bond to one of its atoms is too low, by up to about half where that atom is much the lighter.", "search": "The learned potential PET-MAD relaxed 64 starts, which were made by docking it at random sites. It then tried 32 changes to the lowest. Another learned potential relaxed 96 more starts. DFT relaxed 3 of the proposed structures.", "known_errors": ["Against 9 binding energies of H, O and small molecules on Ru, Rh and Ir, derived from measurements, the mean absolute error was 0.33 eV (29% of the mean size) in rev-vdW-DF2, 0.49 (43%) in r²SCAN+rVV10, 0.33 (29%) in optB88-vdW and 0.29 (25%) in RPBE. In rev-vdW-DF2, all of them were too strong. RPBE's error is mostly that of NH₃ and two alkanes, which it binds too weakly or not at all. In rev-vdW-DF2, 7 differences between them of over 0.2 eV (0.61 on average) were 25% off, and 100% had the right sign. So rev-vdW-DF2 missed our pass mark (0.2 eV and 25%, with differences under 50% off and 85% right in sign). Trends between faces are barely tested. No measured case had a halogen, a precursor or a large ligand, or was on Mo or a compound.", "A random 75 early fragments were searched again, about three times as hard and from another seed. In rev-vdW-DF2 that found a state over 0.1 eV lower (3% of a mean formation energy) in 6 of them, by at most 0.8 eV. The larger ones among them had had about 50 to 65 starts on PET-MAD, where later ones have 112."], "first_starts_that_became_something_else_on_PET-MAD": {"cyclo[C(CH2)CC(CH3)CH]*": 2}, "formation_energy_eV": {"reaction": "6 CH4(g) → CH3C(C)CHCCH2* + 9 H2(g)", "rev-vdW-DF2": 4.36, "r²SCAN+rVV10": 4.92, "optB88-vdW": 4.53, "RPBE": 6.57, "range": "2.21 eV, 43% of their mean size (0.56 eV without RPBE)", "signs": "agree"}, "in_rev-vdW-DF2": {"bonded": "C to 3 Ru (×2); C to 1 Ru (×3)", "bonds_to_the_slab_Å": {"C1–Ru(s)": [1.99, 2.04, 2.08], "C2–Ru(s)": [2.25], "C7–Ru(s)": [2.29], "C9–Ru(s)": [2.07, 2.32, 2.37], "C10–Ru(s)": [2.14]}, "own_bonds_Å": {"C1–C2": 1.44, "C2–C3": 1.5, "C2–C7": 1.47, "C7–C9": 1.45, "C9–C10": 1.45}, "bader_charge_e": -0.9, "bader_charges_e": {"C1": -0.49, "C2": -0.05, "C3": 0.04, "C7": -0.1, "C9": -0.28, "C10": -0.15}, "work_function_eV": {"clean": 5.3, "with_it": 4.64}, "d_band_centre_of_the_bonded_atoms_when_clean_eV": -1.46, "largest_move_of_a_slab_atom_Å": 0.13, "wavenumbers_cm-1": "108 133 165 202 227 271 333 358 425 452 475 500 558 598 628 810 889 902 912 965 998 1056 1136 1209 1263 1342 1350 1386 1419 1426 2914 2953 2979 3005 3016 3025", "poses_and_their_eV_above_it_on_the_structures_mesh": [["C to 3 Ru (×2); C to 1 Ru (×3)", 0.0], ["C to 3 Ru; C to 1 Ru (×2); C to 2 Ru (×2)", 0.03], ["C to 3 Ru; C to 1 Ru (×3); C to 2 Ru", 0.26]], "structure_Å": "C1 0.00 0.00 1.29; C2 0.46 1.07 2.13; C3 -0.35 1.76 3.20; H4 -1.43 1.68 2.98; H5 -0.09 2.82 3.27; H6 -0.16 1.29 4.18; C7 1.94 1.10 2.19; H8 2.43 1.68 2.99; C9 2.56 -0.10 1.67; C10 3.79 -0.70 2.14; H11 3.72 -1.73 2.51; H12 4.45 -0.07 2.75; Ru(s) -1.38 -0.80 0.11; Ru(s) 1.42 -0.85 0.11; Ru(s) 0.03 1.63 0.00; Ru(s) 2.73 1.59 0.10; Ru(s) 4.11 -0.78 0.03"}, "run_times": ["a search for a fragment's poses with the learned potential PET-MAD (76 atoms): 170 s on 16 vCPUs (AMD EPYC).", "relaxations with a learned potential, and not DFT (76 atoms): 16 s on one shared H100.", "rev-vdW-DF2 relaxation of a slab, 4 runs (64 to 76 atoms): 29 to 94 s each on 16 vCPUs (AMD EPYC).", "rev-vdW-DF2 single point on a slab, with a search for lower electronic states, 4 runs (64 to 76 atoms): 18 to 319 s each on 16 vCPUs (AMD EPYC).", "r²SCAN+rVV10 single point on a slab, with a search for lower electronic states, 2 runs (64 to 76 atoms): 115 to 137 s each on 16 vCPUs (AMD EPYC).", "optB88-vdW single point on a slab, with a search for lower electronic states, 2 runs (64 to 76 atoms): 35 to 61 s each on 16 vCPUs (AMD EPYC).", "RPBE single point on a slab, with a search for lower electronic states, 2 runs (64 to 76 atoms): 31 to 40 s each on 16 vCPUs (AMD EPYC).", "rev-vdW-DF2 force constants of an adsorbate by finite differences in the DFT code, 2 runs (76 atoms): 430 to 505 s each on 16 vCPUs (AMD EPYC)."]}